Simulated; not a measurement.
{"formula": "NiRh4Pt5", "space_group": "Pmmm", "property": "plasma frequency and Fermi velocity", "method": {"name": "r²SCAN", "program": "The DFT code and BoltzTraP2 26.3.1", "known_error": "In our tests on 28 metals, its plasma frequencies missed the measured ones by 13% in the median and were mostly too high, most of all in the magnets Fe and FeSn, at 1.7 and 2.6 times the measured."}, "notes": ["These are the figures of the magnetic order that is given, and can change much with that order.", "The remaining notes are on the crystal's structure and ground state.", "The magnetic orders were compared without spin–orbit coupling, which is strong on Rh, and can change which is lowest.", "r²SCAN can give a metal moments that are too large, or that the real one lacks, and can choose the wrong order."], "caution": "Some of these results are doubtful; see the notes after them.", "values": {"plasma_frequency_eV": null, "rms_fermi_velocity_1e5_m_per_s": null, "resistivity_times_mean_free_path_1e-16_ohm_m2": null}, "structure": {"cell": {"a": 2.729, "b": 3.842, "c": 13.63}, "sites": [["Ni", "1a", 0, 0, 0], ["Rh", "2q", 0, 0, 0.1961], ["Rh", "2q", 0, 0, 0.3994], ["Pt", "1h", 0.5, 0.5, 0.5], ["Pt", "2t", 0.5, 0.5, 0.0959], ["Pt", "2t", 0.5, 0.5, 0.2968]], "relaxed_in": "r²SCAN", "starting_structure": "a calculated one from the Alexandria database"}, "ground_state": {"method": "r²SCAN", "program": "dft", "energy_above_hull_meV_per_atom": 21, "magnetic_order": "antiferromagnetic", "kind_of_order_is_decided_in_this_method": false}, "notes_on_the_results": {"notes": ["The sums over the Fermi surface are at 300 K, without spin–orbit coupling. The plasma frequency is Drude's, unscreened. All electrons are taken to have one mean free path λ, which isn't calculated. Correlations that make electrons heavier are left out. The figures below failed a check, so they are only a guide, and aren't given as values.", "The plasma frequency is 5.78 eV along a, 4.16 along b and 3.41 along c, with a root mean square of 4.56. The root-mean-square velocity is 2.84 × 10⁵ m/s. On their own k-mesh, these sums have 1.41 states per eV and atom at the Fermi level.", "The resistivity times λ is 4.99 × 10⁻¹⁶ Ω m² along a, 8.17 along b and 14.0 along c, with a harmonic mean of 7.61.", "These figures fail our check of the slopes at some points, where the interpolated ones are about 6% too shallow.", "The remaining notes are on the crystal's structure and ground state.", "The magnetic order is undecided, since the lowest states are too close to rank with confidence."]}, "run_times": {"this_property": ["r²SCAN single point with band energies, 122 runs (20 atoms, 308 k-points, spin-polarised): from 73 s (bands at 80 k-points) to 3.0 min (bands at 212 k-points) on 16 vCPUs (AMD EPYC), summing to 4.2 h.", "BoltzTraP2, band interpolation and Boltzmann transport, 5 runs (20 atoms): from 6 s (72 bands, 160 irreducible k-points) to 76 s (74 bands, 2,430 irreducible k-points) on 4 vCPUs (AMD EPYC), summing to 2.0 min.", "BoltzTraP2, band interpolation and Boltzmann transport (20 atoms, 74 bands, 6,428 irreducible k-points): 3.4 min on 32 vCPUs (Intel Xeon).", "Together these used 70 vCPU-hours."]}}